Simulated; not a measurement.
{"material": "amorphous Hf₅₃Mg₄₇ oxide", "family": "amorphous high-κ oxides", "design": {"base": "Hf", "second": "Mg", "second_percent": 47, "third": null, "third_percent": 0, "fourth": null, "fourth_percent": 0, "nitrogen": 0}, "nominal_atomic_percent": {"Hf": 20.95, "Mg": 18.58, "O": 60.47}, "method": "One cell of this glass, which learned potentials quenched from the melt and DFT then relaxed. One cell's values scatter about the glass's. Springs kept the hot anions from pairing. So fast a quench leaves more disorder than a real glass has, and the composition may really crystallise or unmix. VASP then calculated the cells in r²SCAN+rVV10 at one k-point, without spin. A cell counts as relaxed if no force is over 0.15 eV/Å. A learned potential proposes how the ions follow a strain or a field, and directions in which it slides are pinned. That can leave one cell's modulus a fifth too high. The moduli are Voigt's averages, an upper bound. Neighbours are counted within 1.32 times the cation's usual distance to its three nearest anions, and their means are over the cations. The mean bond length averages each kind of bond's median. The formation energy is from the elements' crystals and molecules, whose runs had their own cutoff and k-meshes, with no correction. The electrons' responses are plain r²SCAN's. The spectrum is of independent electrons on a finer mesh, with the empty bands raised by HSE06's shift. Tauc's line is fitted where α is 30,000 to 200,000 per cm, and no gap is given where it ends well below the cells' lowest transitions. The index is at 633 nm, from ε∞ in a finite field, with that spectrum's dispersion.", "check_against_measurements": {"summary": "Against measurements on dense films and bulk glasses of oxides and oxynitrides, this method's mean error, and its root-mean-square error in a change, were: density 1% low and 5% (45 cases); Young's modulus 18% low and 21% (29 cases); index 1% high and 3% (34 cases); dielectric constant κ 3% low and 37% (76 cases); Tauc gap 13% low and 23% (31 cases, and 1 with no value). Over amorphous materials of all sorts, they were 1% high and 2% for 50 bond lengths, and 1% high and 13% for 53 coordination numbers. No formation energy or thermal conductivity was compared.", "properties": {"density": {"bar": "met", "least_change_taken_as_resolved": "12%"}, "Young's modulus": {"bar": "missed, with an error in a change of 21% (23% among films), against a bar of 11% and 64% for predicting no change", "least_change_taken_as_resolved": "26%"}, "refractive index": {"bar": "missed, with an error in a change of 4.1% among films, against a bar of 3.5% and 19% for predicting no change", "least_change_taken_as_resolved": "7%"}, "dielectric constant κ": {"bar": "missed, with an error in a change of 37% (45% among films), against a bar of 15% and 90% for predicting no change", "least_change_taken_as_resolved": "57%"}, "Tauc gap": {"bar": "missed, with an error in a change of 23%, against a bar of 9% and 39% for predicting no change", "least_change_taken_as_resolved": "26%"}, "mean bond length": {"bar": "missed, with an error in a change of 2.7% among films, against a bar of 2% and 22% for predicting no change", "least_change_taken_as_resolved": "4%"}, "mean coordination number": {"bar": "missed, with an error in a change of 13% (15% among films), against a bar of 10% and 69% for predicting no change", "least_change_taken_as_resolved": "17%"}}}, "atoms_in_the_cell": {"Hf": 21, "Mg": 18, "O": 60}, "density_g_per_cm3": 7.259, "youngs_modulus_gpa": 118.741, "mean_coordination": 5.641, "mean_bond_length_angstrom": 2.076, "formation_energy_ev_per_atom": -3.416, "static_dielectric_constant": 16.41, "refractive_index": 1.943, "tauc_gap_ev": 5.622, "bulk_modulus_gpa": 133.898, "shear_modulus_gpa": 43.907, "electronic_dielectric_constant": 3.676, "hse06_gap_between_levels_at_gamma_ev": 5.026, "failures": [], "structure_from_the_learned_potential": {"cubic_cell_side_angstrom": 10.598, "positions_angstrom": {"Hf": [[5.316, 9.52, 0.661], [0.063, 8.784, 7.708], [5.654, 5.796, 6.596], [1.029, 3.103, 6.531], [9.35, 5.386, 6.283], [0.34, 0.092, 2.426], [4.156, 3.715, 4.878], [6.527, 3.566, 2.742], [7.703, 10.043, 3.359], [9.598, 2.927, 3.518], [7.816, 0.127, 8.56], [9.675, 3.261, 8.93], [9.198, 5.032, 0.999], [6.078, 4.415, 10.176], [2.84, 3.494, 9.202], [3.063, 6.514, 1.07], [7.777, 7.433, 9.003], [2.552, 7.269, 6.134], [10.302, 8.362, 0.613], [10.221, 7.546, 3.814], [2.548, 10.573, 6.003]], "Mg": [[2.97, 9.146, 3.147], [1.33, 3.637, 1.322], [1.326, 4.943, 3.791], [7.412, 2.929, 6.346], [7.662, 1.516, 0.772], [4.392, 6.793, 9.204], [5.249, 9.074, 6.468], [5.212, 0.716, 3.848], [4.332, 1.722, 1.037], [2.508, 1.844, 3.572], [7.873, 8.539, 6.047], [7.378, 7.208, 1.605], [0.842, 5.979, 9.262], [3.277, 9.83, 9.117], [0.507, 0.708, 9.532], [5.375, 7.094, 3.731], [4.85, 1.9, 7.426], [10.128, 0.0, 5.442]], "O": [[3.831, 1.366, 5.147], [9.164, 1.419, 9.655], [6.923, 10.584, 10.391], [4.336, 0.328, 10.268], [4.602, 2.648, 3.11], [1.168, 6.602, 4.746], [8.555, 3.054, 1.766], [4.845, 3.338, 9.026], [6.202, 6.046, 8.615], [2.172, 3.443, 4.673], [4.267, 7.375, 7.36], [4.787, 5.703, 0.347], [0.8, 2.108, 2.474], [5.48, 3.57, 6.311], [3.715, 5.62, 5.628], [9.142, 9.76, 1.835], [7.182, 5.247, 1.563], [9.343, 7.032, 1.982], [6.844, 1.075, 2.629], [1.478, 10.081, 8.338], [6.032, 2.838, 0.826], [10.428, 4.04, 5.061], [1.385, 7.247, 7.766], [4.307, 10.451, 2.277], [9.31, 2.893, 7.021], [2.965, 3.072, 7.166], [3.926, 8.312, 10.32], [9.297, 6.601, 10.132], [6.929, 8.939, 7.845], [0.759, 10.272, 0.525], [0.879, 8.627, 2.552], [1.272, 7.217, 0.225], [4.042, 10.495, 7.375], [9.405, 9.031, 9.421], [6.794, 1.451, 7.576], [3.509, 8.847, 5.188], [0.157, 4.295, 10.443], [0.96, 9.067, 5.88], [8.106, 4.187, 9.837], [2.742, 5.429, 9.461], [1.854, 0.043, 3.82], [6.496, 10.09, 4.999], [9.209, 10.147, 7.064], [3.845, 7.52, 2.564], [8.94, 6.295, 4.607], [0.21, 4.791, 7.727], [0.931, 1.229, 6.02], [5.535, 4.988, 3.861], [2.756, 2.681, 0.398], [7.742, 3.145, 4.327], [0.995, 2.432, 8.679], [7.535, 4.943, 6.703], [9.118, 7.275, 7.246], [10.425, 4.597, 2.533], [6.242, 7.354, 5.541], [9.113, 9.022, 4.569], [9.492, 0.887, 3.816], [2.394, 5.057, 2.158], [6.725, 7.947, 10.566], [6.522, 8.535, 2.643]]}}, "structure_relaxed_by_dft": {"cubic_cell_side_angstrom": 10.559, "positions_angstrom": {"Hf": [[5.304, 9.472, 0.671], [0.059, 8.759, 7.674], [5.636, 5.758, 6.533], [1.004, 3.087, 6.492], [9.316, 5.392, 6.221], [0.343, 0.085, 2.408], [4.109, 3.662, 4.923], [6.491, 3.565, 2.763], [7.688, 10.026, 3.34], [9.568, 2.916, 3.492], [7.812, 0.114, 8.564], [9.633, 3.25, 8.883], [9.163, 5.023, 0.987], [6.061, 4.4, 10.147], [2.826, 3.482, 9.152], [3.056, 6.495, 1.06], [7.737, 7.378, 8.938], [2.533, 7.242, 6.121], [10.252, 8.334, 0.591], [10.165, 7.495, 3.785], [2.538, 10.542, 5.99]], "Mg": [[2.958, 9.12, 3.147], [1.33, 3.63, 1.305], [1.336, 4.921, 3.775], [7.396, 2.909, 6.33], [7.635, 1.532, 0.778], [4.376, 6.758, 9.163], [5.222, 9.029, 6.453], [5.205, 0.716, 3.846], [4.327, 1.715, 1.014], [2.535, 1.826, 3.508], [7.828, 8.583, 6.033], [7.324, 7.181, 1.601], [0.825, 5.956, 9.228], [3.266, 9.774, 9.089], [0.548, 0.727, 9.506], [5.359, 7.086, 3.73], [4.865, 1.874, 7.458], [10.094, 10.55, 5.413]], "O": [[3.82, 1.36, 5.127], [9.158, 1.409, 9.638], [6.914, 10.537, 10.393], [4.339, 0.32, 10.217], [4.586, 2.657, 3.117], [1.108, 6.545, 4.775], [8.521, 3.064, 1.76], [4.822, 3.314, 9.01], [6.174, 6.008, 8.567], [2.136, 3.391, 4.633], [4.244, 7.342, 7.327], [4.777, 5.69, 0.352], [0.788, 2.098, 2.44], [5.477, 3.529, 6.322], [3.66, 5.577, 5.627], [9.11, 9.713, 1.817], [7.136, 5.229, 1.552], [9.282, 7.01, 1.945], [6.823, 1.103, 2.635], [1.483, 10.066, 8.284], [6.004, 2.832, 0.836], [10.378, 4.026, 5.029], [1.374, 7.227, 7.758], [4.279, 10.436, 2.274], [9.291, 2.847, 6.98], [2.964, 3.076, 7.105], [3.904, 8.268, 10.294], [9.28, 6.576, 10.051], [6.887, 8.911, 7.835], [0.778, 10.213, 0.511], [0.873, 8.584, 2.555], [1.26, 7.175, 0.242], [4.043, 10.456, 7.355], [9.359, 9.009, 9.37], [6.799, 1.456, 7.598], [3.499, 8.813, 5.172], [0.157, 4.277, 10.395], [0.959, 9.023, 5.849], [8.073, 4.175, 9.791], [2.733, 5.416, 9.432], [1.843, 0.049, 3.816], [6.492, 10.064, 4.996], [9.154, 10.11, 7.023], [3.837, 7.506, 2.559], [8.851, 6.247, 4.528], [0.198, 4.781, 7.677], [0.915, 1.212, 6.002], [5.53, 4.984, 3.944], [2.732, 2.649, 0.38], [7.723, 3.133, 4.324], [1.001, 2.433, 8.628], [7.52, 4.927, 6.69], [9.078, 7.273, 7.181], [10.398, 4.605, 2.519], [6.226, 7.349, 5.528], [9.08, 8.979, 4.542], [9.449, 0.876, 3.789], [2.414, 5.023, 2.155], [6.703, 7.907, 10.511], [6.474, 8.534, 2.614]]}}, "run_times": ["melt and quench on the learned potential PET-MAD-S 1.6 (with VASP's single points, to correct its pressure), 6 runs (99 to 101 atoms): 4,007 to 9,960 s each on 4 vCPUs (AMD EPYC, Intel Xeon).", "r²SCAN+rVV10 relaxation in VASP, 6 runs (99 to 101 atoms): 254 to 667 s each on 16 vCPUs (AMD EPYC, Intel Xeon).", "r²SCAN response to a field in VASP, 4 runs (99 to 101 atoms): 971 to 1,670 s each on 16 vCPUs (AMD EPYC).", "r²SCAN+rVV10 force constants in VASP, 4 runs (99 to 101 atoms): 650 to 1,097 s each on 16 vCPUs (AMD EPYC, Intel Xeon).", "r²SCAN+rVV10 elastic constants in VASP, 6 runs (99 to 101 atoms): 753 to 2,089 s each on 16 vCPUs (AMD EPYC, Intel Xeon).", "HSE06 levels in VASP, 4 runs (99 to 101 atoms): 145 to 218 s each on 16 vCPUs (AMD EPYC, Intel Xeon).", "r²SCAN optical spectrum in VASP, 4 runs (99 to 101 atoms): 439 to 863 s each on 16 vCPUs (AMD EPYC, Intel Xeon)."]}